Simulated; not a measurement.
{"material": "amorphous SiO₂/largely crystalline HfO₂ with an oxide layer of Zr, at 10.9×10¹⁴ cations/cm²", "family": "thinner and thicker dipole layers between amorphous silica and largely crystalline hafnia", "design": {"dopant": "Zr", "codopant": null, "share": 50, "cations": 12}, "added_cations_1e14_per_cm2": {"Zr": 10.88}, "method": "Learned potentials made this structure. NEP89 quenched the two films, and PET-MAD relaxed them, and then, with every mass set to 25 u, melted the middle of the stack at 5000 K, held it at 3200 K for 4.5 ps, cooled it to 1400 K in 9 ps and then to 100 K, and relaxed it. r²SCAN at 500 eV (PAW, Γ point, dipole correction) then relaxed it for up to 12 steps, towards 0.12 eV/Å. Atoms tagged 0 stayed where the potentials put them, and those tagged 2 moved as one body. The undoped stacks' and crystalline oxides' values were calculated beforehand in the DFT code, with the same PAW files. A threshold shift is the vacuum step of a blank, which is the same stack with a layer of HfO₂, less this stack's. The blank's layer has as many cations as this one. What HSE06 adds to the blank is taken from a blank with eight. No cell was tested for whether bonds still join the silica to the hafnia.", "check_against_measurements": "At this dose the method failed its check. With La, Al and Y, mean shifts from the blank were 0.37 V off, where predicting no shift gives 0.29, though the three came out in the measured order. From the stack with no layer, which wasn't the check's zero, they were 0.20 V off. The measured values were interpolated or scaled from other doses, and the other elements and quantities are unchecked at this one. No measured shift was compared for Zr.", "limits": "There is no silicon channel, gate metal or fixed charge, and the layer was put at the interface by hand. The potentials have no explicit long-range electrostatics. PET-MAD's energies favour large dipoles more than r²SCAN's do, so it probably exaggerates differences between layers. The slab's free faces can set its gap. The melt's height is fixed by an assumed volume for each oxide, which the added thickness mostly repeats.", "note": "This is one small glass. Its step scatters from glass to glass by 0.6 to 1.2 V, depending on the layer, so only the mean of many is a prediction. A state's shares are as the DFT code divides it among the atoms, and another division would give other shares.", "zero_of_the_shifts": "The blank only adds HfO₂ to HfO₂, which should shift nothing, yet its vacuum step lies 0.41 ± 0.05 V from that of the stack with no layer, for an unknown cause. So the zero of these shifts is unsure by about that much, and those from the blank were mostly more negative than the measured ones. This layer's mean shift is negative from the blank and positive from the stack with no layer, so the calculation doesn't show which way it moves a threshold.", "threshold_shift_of_all_cells_V": {"mean": -0.118, "standard_error": 0.066, "cells": 128, "mean_from_the_stack_with_no_layer": 0.292}, "r2SCAN": {"vacuum_step_hafnia_less_silica_eV": -2.077, "slab_gap_eV": 3.98, "highest_filled_state_shares": {"Si": 0.02, "O": 0.96, "Hf": 0.0, "Zr": 0.02}, "lowest_empty_state_shares": {"Si": 0.0, "O": 0.41, "Hf": 0.57, "Zr": 0.02}, "threshold_shift_V": 1.031, "largest_force_left_eV_per_angstrom": 0.06, "dopants": {"Zr": {"effective_coordination_number": 5.32, "oxygen_bond_angstrom": 2.088, "share_of_its_oxygens_on_Si": 0.32, "share_of_its_oxygens_on_Hf": 0.35}}, "Si_O_Si_bridges": 42, "oxygens_on_one_Si": 12, "O_O_bonds": 0}, "structure_from_the_learned_potentials": {"cell_angstrom": [10.5, 10.5, 31.0], "elements": "Si O O Si Si Si Si O O Si Si O Si O O O O O O Si O O Si O O O O Si O Si O Si O O O O O O Si O O O Si O Si O Si Si O Si O Si Si O O Si O O O O O O O Si O Si O O O O O O O O O Hf Hf Hf O O O Hf O Hf O Hf O Hf Hf Hf O O O Hf O O Hf Hf O O Hf Hf O O O Hf O O Hf O O Hf O O O O O Hf Hf O O Hf O O Hf O O Hf Hf O O O O O O O O O O O Hf O O O O Zr O O O O Zr O O O O O O O O O O Zr O Zr Zr O Zr O O O Zr Zr Zr O Zr O O Zr O Zr", "tags": "000110000011010101110110011001011111011101001111100011011110010010101010121212222212222122112112112121211122111211212122112212222111211211211122111111111111111111111111111111111111", "positions_angstrom": [[0.76, 0.581, 6.191], [4.452, 4.374, 8.357], [8.65, 3.185, 7.08], [4.366, 2.245, 11.331], [9.94, 5.324, 10.498], [4.683, 7.5, 6.891], [5.706, 1.906, 6.284], [0.191, 9.733, 6.898], [2.17, 0.05, 5.539], [8.631, 1.666, 6.491], [7.313, 6.743, 11.104], [7.071, 6.592, 9.481], [9.533, 9.768, 8.04], [10.431, 0.592, 12.166], [4.379, 6.017, 6.278], [8.092, 3.043, 16.404], [1.183, 1.844, 7.116], [9.954, 8.701, 11.533], [7.785, 2.881, 13.048], [7.162, 1.473, 12.495], [5.341, 3.475, 6.019], [5.617, 9.998, 9.592], [6.308, 6.241, 14.001], [3.704, 10.429, 7.794], [3.813, 7.754, 8.246], [4.616, 7.731, 10.648], [0.451, 4.591, 11.542], [9.352, 4.511, 7.684], [2.787, 3.875, 6.38], [10.498, 0.787, 13.789], [4.206, 8.718, 5.9], [2.805, 1.611, 14.058], [9.943, 10.184, 9.58], [0.403, 9.92, 14.582], [6.622, 0.621, 13.843], [5.066, 9.662, 12.263], [7.197, 1.58, 5.741], [6.451, 6.171, 12.383], [3.288, 4.308, 9.502], [8.674, 5.899, 11.344], [8.646, 0.603, 7.734], [3.935, 3.74, 10.864], [1.56, 3.396, 7.328], [2.054, 3.38, 8.873], [3.315, 7.403, 9.75], [3.638, 1.976, 12.735], [0.767, 5.407, 12.935], [0.68, 7.736, 11.069], [2.056, 8.283, 10.356], [7.62, 7.162, 8.039], [9.89, 1.242, 5.498], [4.726, 0.668, 8.824], [5.605, 9.009, 10.892], [1.04, 6.956, 12.461], [8.622, 8.436, 8.036], [9.507, 10.239, 11.162], [7.088, 8.364, 11.211], [3.911, 1.363, 10.032], [4.909, 5.561, 14.429], [9.582, 4.357, 9.28], [0.354, 4.46, 7.049], [0.126, 6.689, 9.944], [4.675, 0.869, 5.564], [4.265, 4.461, 6.733], [8.043, 0.423, 11.54], [3.661, 10.243, 6.169], [2.863, 5.845, 9.823], [8.454, 5.859, 7.455], [6.77, 8.37, 17.992], [5.608, 1.663, 7.901], [5.939, 1.964, 11.541], [6.298, 7.531, 7.152], [2.455, 5.106, 21.637], [6.633, 1.581, 25.5], [4.777, 10.254, 19.641], [5.195, 1.58, 23.974], [6.239, 1.628, 20.037], [10.45, 5.076, 23.97], [6.307, 10.329, 23.687], [9.078, 5.074, 25.438], [3.781, 6.836, 23.494], [10.445, 1.58, 23.971], [10.184, 5.104, 21.83], [5.192, 8.581, 23.98], [3.779, 10.333, 23.492], [7.78, 10.328, 25.072], [9.039, 3.32, 23.486], [3.516, 6.871, 21.369], [7.783, 6.828, 25.072], [7.783, 3.325, 25.07], [8.822, 5.449, 17.523], [2.056, 6.873, 19.83], [3.822, 8.585, 25.452], [0.986, 5.098, 20.202], [8.904, 7.803, 16.694], [9.033, 6.83, 23.487], [3.504, 10.342, 21.36], [8.723, 10.321, 21.403], [1.381, 8.58, 25.499], [7.651, 8.548, 21.551], [2.53, 6.83, 25.076], [8.721, 3.329, 21.41], [6.316, 3.328, 23.679], [7.424, 3.324, 19.716], [10.18, 1.566, 21.768], [3.546, 3.335, 21.352], [1.066, 3.328, 23.679], [6.638, 5.076, 25.5], [0.934, 1.604, 20.093], [6.007, 1.624, 17.959], [3.533, 7.977, 14.679], [2.532, 3.328, 25.073], [4.956, 1.556, 21.696], [2.417, 8.618, 21.612], [1.059, 6.83, 23.686], [7.638, 1.567, 21.562], [1.057, 10.331, 23.686], [8.786, 6.78, 21.367], [2.528, 10.331, 25.076], [9.074, 8.58, 25.442], [6.082, 5.183, 17.9], [6.202, 8.455, 20.071], [3.823, 1.58, 25.448], [3.788, 3.326, 23.49], [6.182, 5.106, 20.111], [6.308, 6.831, 23.688], [1.386, 5.077, 25.499], [10.444, 8.581, 23.972], [5.199, 5.077, 23.975], [10.007, 3.424, 19.88], [0.788, 4.87, 18.088], [10.18, 8.568, 21.779], [9.029, 10.331, 23.485], [4.956, 5.046, 21.802], [4.942, 8.65, 21.781], [6.634, 8.579, 25.502], [2.43, 1.587, 21.604], [4.886, 6.832, 19.896], [1.381, 1.583, 25.5], [10.073, 6.766, 19.76], [0.926, 8.62, 20.127], [2.03, 10.368, 19.83], [3.827, 5.079, 25.444], [9.073, 1.575, 25.445], [7.408, 6.756, 19.839], [3.125, 5.934, 15.124], [2.973, 2.526, 15.362], [0.557, 2.025, 18.054], [1.432, 7.043, 16.001], [3.431, 2.068, 17.834], [5.075, 9.436, 14.219], [8.418, 0.355, 16.938], [1.233, 1.819, 13.809], [2.752, 9.675, 17.087], [9.984, 5.168, 13.868], [5.677, 2.824, 15.668], [9.255, 1.528, 14.51], [0.274, 8.637, 18.122], [7.636, 5.046, 21.624], [7.441, 5.523, 14.974], [2.09, 5.003, 13.768], [7.0, 1.312, 15.813], [0.063, 3.596, 16.002], [4.255, 0.271, 17.698], [1.938, 9.021, 15.454], [6.294, 7.776, 14.63], [7.272, 6.594, 16.878], [2.071, 3.348, 19.9], [3.333, 4.715, 16.802], [5.46, 10.343, 16.074], [8.898, 3.668, 14.557], [5.021, 3.487, 17.333], [0.017, 6.745, 17.47], [7.366, 10.286, 19.731], [9.49, 3.482, 17.78], [9.922, 10.306, 19.782], [3.192, 0.035, 14.408], [8.697, 9.43, 18.079], [4.886, 3.394, 19.749], [1.864, 3.183, 16.912]]}, "structure_after_r2SCAN": {"cell_angstrom": [10.5, 10.5, 31.0], "elements": "Si O O Si Si Si Si O O Si Si O Si O O O O O O Si O O Si O O O O Si O Si O Si O O O O O O Si O O O Si O Si O Si Si O Si O Si Si O O Si O O O O O O O Si O Si O O O O O O O O O Hf Hf Hf O O O Hf O Hf O Hf O Hf Hf Hf O O O Hf O O Hf Hf O O Hf Hf O O O Hf O O Hf O O Hf O O O O O Hf Hf O O Hf O O Hf O O Hf Hf O O O O O O O O O O O Hf O O O O Zr O O O O Zr O O O O O O O O O O Zr O Zr Zr O Zr O O O Zr Zr Zr O Zr O O Zr O Zr", "tags": "000110000011010101110110011001011111011101001111100011011110010010101010121212222212222122112112112121211122111211212122112212222111211211211122111111111111111111111111111111111111", "positions_angstrom": [[0.76, 0.581, 6.191], [4.452, 4.374, 8.357], [8.65, 3.185, 7.08], [4.534, 2.281, 11.256], [10.016, 5.359, 10.439], [4.683, 7.5, 6.891], [5.706, 1.906, 6.284], [0.191, 9.733, 6.898], [2.17, 0.05, 5.539], [8.631, 1.666, 6.491], [7.415, 6.802, 11.042], [7.084, 6.585, 9.466], [9.533, 9.768, 8.04], [10.66, 0.433, 12.148], [4.379, 6.017, 6.278], [8.387, 3.184, 16.109], [1.183, 1.844, 7.116], [9.946, 8.675, 11.379], [8.098, 2.94, 12.838], [7.392, 1.577, 12.259], [5.341, 3.475, 6.019], [5.634, 9.991, 9.548], [6.608, 6.213, 13.883], [3.704, 10.429, 7.794], [3.813, 7.754, 8.246], [4.631, 7.737, 10.647], [0.569, 4.643, 11.453], [9.352, 4.511, 7.684], [2.787, 3.875, 6.38], [10.782, 0.717, 13.747], [4.206, 8.718, 5.9], [3.098, 1.665, 14.006], [10.121, 10.204, 9.496], [0.739, 9.937, 14.648], [6.921, 0.646, 13.55], [5.136, 9.692, 12.209], [7.197, 1.58, 5.741], [6.529, 6.212, 12.276], [3.292, 4.312, 9.502], [8.788, 5.985, 11.312], [8.646, 0.603, 7.734], [3.977, 3.749, 10.854], [1.56, 3.396, 7.328], [2.054, 3.38, 8.873], [3.336, 7.408, 9.736], [3.938, 1.855, 12.668], [1.051, 5.511, 12.769], [0.723, 7.782, 10.913], [2.084, 8.355, 10.218], [7.62, 7.162, 8.039], [9.89, 1.242, 5.498], [4.726, 0.668, 8.824], [5.633, 9.01, 10.841], [1.181, 7.055, 12.29], [8.622, 8.436, 8.036], [9.677, 10.262, 11.067], [7.143, 8.416, 11.14], [3.959, 1.376, 10.034], [5.296, 5.474, 14.429], [9.582, 4.357, 9.28], [0.354, 4.46, 7.049], [0.188, 6.697, 9.812], [4.675, 0.869, 5.564], [4.265, 4.461, 6.733], [8.279, 0.571, 11.292], [3.661, 10.243, 6.169], [2.882, 5.851, 9.846], [8.454, 5.859, 7.455], [7.262, 8.534, 17.637], [5.608, 1.663, 7.901], [6.138, 2.097, 11.35], [6.298, 7.531, 7.152], [3.056, 5.184, 21.218], [7.262, 1.692, 25.067], [5.386, 10.402, 19.298], [5.824, 1.691, 23.541], [6.823, 1.728, 19.609], [11.08, 5.186, 23.537], [6.937, 10.44, 23.254], [9.707, 5.185, 25.005], [4.411, 6.946, 23.062], [11.074, 1.69, 23.538], [10.795, 5.269, 21.408], [5.822, 8.692, 23.547], [4.409, 10.444, 23.059], [8.41, 10.439, 24.639], [9.669, 3.431, 23.054], [4.108, 6.966, 20.944], [8.412, 6.938, 24.64], [8.413, 3.436, 24.637], [9.233, 5.501, 17.179], [2.644, 6.944, 19.422], [4.451, 8.696, 25.019], [1.58, 5.188, 19.798], [9.353, 7.894, 16.369], [9.662, 6.941, 23.055], [4.099, 10.463, 20.955], [9.336, 10.417, 20.983], [2.01, 8.691, 25.066], [8.258, 8.651, 21.156], [3.16, 6.941, 24.644], [9.287, 3.431, 21.005], [6.946, 3.439, 23.246], [8.061, 3.406, 19.228], [10.78, 1.618, 21.354], [4.16, 3.443, 20.92], [1.696, 3.438, 23.246], [7.268, 5.187, 25.067], [1.522, 1.716, 19.705], [6.499, 1.728, 17.58], [3.833, 8.016, 14.549], [3.162, 3.438, 24.64], [5.566, 1.685, 21.296], [3.02, 8.724, 21.147], [1.689, 6.94, 23.253], [8.239, 1.678, 21.136], [1.687, 10.442, 23.253], [9.387, 6.904, 20.938], [3.158, 10.442, 24.643], [9.703, 8.69, 25.01], [6.542, 5.293, 17.507], [6.787, 8.576, 19.686], [4.453, 1.691, 25.016], [4.418, 3.437, 23.058], [6.763, 5.222, 19.651], [6.938, 6.941, 23.256], [2.016, 5.188, 25.066], [11.074, 8.691, 23.539], [5.829, 5.188, 23.542], [10.612, 3.526, 19.553], [1.212, 4.924, 17.734], [10.817, 8.664, 21.342], [9.659, 10.441, 23.052], [5.565, 5.152, 21.368], [5.536, 8.757, 21.38], [7.263, 8.69, 25.069], [3.036, 1.723, 21.198], [5.479, 6.947, 19.493], [2.01, 1.694, 25.068], [10.657, 6.943, 19.3], [1.56, 8.728, 19.65], [2.625, 10.504, 19.424], [4.456, 5.189, 25.011], [9.703, 1.685, 25.012], [8.0, 6.879, 19.411], [3.458, 5.944, 14.882], [3.258, 2.875, 15.038], [0.986, 2.04, 17.751], [1.79, 6.986, 15.701], [3.894, 2.092, 17.402], [5.319, 9.433, 14.137], [8.912, 0.558, 16.714], [1.523, 1.74, 13.714], [3.54, 9.35, 17.054], [10.379, 5.301, 13.835], [6.014, 2.76, 15.258], [9.499, 1.51, 14.342], [0.946, 8.751, 17.529], [8.237, 5.15, 21.162], [7.861, 5.541, 14.688], [2.472, 5.124, 13.413], [7.471, 1.37, 15.447], [0.406, 3.556, 15.753], [4.783, 0.319, 17.347], [2.257, 9.013, 15.597], [6.617, 7.722, 14.598], [7.673, 6.758, 16.533], [2.674, 3.455, 19.42], [3.738, 4.817, 16.627], [6.044, 10.337, 15.82], [9.256, 3.754, 14.315], [5.472, 3.58, 16.888], [0.393, 6.75, 17.136], [7.964, 10.394, 19.352], [9.84, 3.525, 17.482], [10.518, 10.306, 19.344], [3.547, 0.19, 14.646], [9.244, 9.552, 17.691], [5.484, 3.49, 19.331], [2.274, 3.292, 16.724]]}, "run_times": ["melt and quench of 2 cells with the learned potential PET-MAD, 64 runs (180 atoms): 3,702 to 5,894 s each on 4 vCPUs (AMD EPYC, Intel Xeon).", "r²SCAN relaxation, 128 runs (180 atoms): 91 to 1,520 s each on 16 vCPUs (AMD EPYC, Intel Xeon).", "HSE06 single point, 4 runs (180 atoms): 464 to 622 s each on 16 vCPUs (AMD EPYC)."]}